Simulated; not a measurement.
{"formula": "Hf3NiIr2ZnAl2", "space_group": "Amm2", "property": "optical response and colour of a metal", "method": {"name": "r²SCAN", "program": "dft", "known_error": "In our tests on 21 metals, its reflectance near 633 nm missed the measured one by 4 percentage points in the median, but by 19 to 28 in copper, TiN and AuAl₂, and in an earlier test by 38 in VN."}, "notes": ["The spectrum is that of independent particles, without local fields or spin–orbit coupling. The free electrons' damping isn't calculated, but taken as 0.1 eV. The transitions between bands are smeared by 0.1 eV, and their lifetimes, which would smooth peaks and dips, are left out.", "A reflectance is a flat surface's at normal incidence, and the colour is that of its mirror reflection in daylight. They and ε are means over polarisations. The film is free-standing and has that mean ε, and the sunlight is AM1.5G. The sphere is far smaller than the wavelength, and a value for a range is a mean over photon energy. The dip is the lowest clear local minimum from 390 to 750 nm, and its place is only rough.", "The lowest plasmon is taken as the first energy at which ε₁ rises through zero with an ε₂ under 2, or under 5 if that zero is sharp. The strongest peak of energy loss can lie far higher. Over 8 eV ε₁ often grazes zero, so the plasmon can be many eV wide, and another zero could have counted. Its energy hasn't been tested against measurement."], "values": {"unscreened_plasma_energy_of_free_electrons_eV": 3.38, "least_unscreened_plasma_energy_over_polarisations_eV": 2.04, "polarisation_of_plasmon_and_onset": "along a", "lowest_plasmon_eV": 17.91, "interband_onset_eV": null, "reflectance_percent": {"450 nm": 53, "550 nm": 49, "633 nm": 54, "650 nm": 54}, "permittivity_at_633_nm": {"ε1": 1.8, "ε2": 22}, "dip_in_reflectance": {"wavelength_nm": 560, "reflectance_percent": 49}, "interband_ε2": {"0.5 eV": 93, "0.75 eV": 35, "1 eV": 21, "1.25 eV": 23, "1.5 eV": 28, "2 eV": 21, "3 eV": 16, "5 eV": 11}, "colour_CIELAB": {"L*": 76, "a*": 3, "b*": -3, "C*": 4}, "sunlight_absorbed_by_an_opaque_piece_percent": 44, "daylight_through_a_10_nm_film_percent": 23, "width_of_hyperbolic_range_eV": 0.0, "absorption_of_a_small_sphere_in_water_um2_per_um3": {"400 to 700 nm": 13, "700 to 1350 nm": 4.9}, "mean_interband_ε2_from_800_to_2500_nm": 34}, "structure": {"cell": {"a": 3.317, "b": 12.338, "c": 7.186}, "sites": [["Hf", "2a", 0, 0, 0], ["Hf", "4d", 0, 0.196, 0.391], ["Ni", "2a", 0, 0, 0.5972], ["Ir", "4e", 0.5, 0.1701, 0.0889], ["Zn", "2b", 0.5, 0, 0.3379], ["Al", "4e", 0.5, 0.1242, 0.7202]], "relaxed_in": "r²SCAN", "starting_structure": "a calculated one from the Open Quantum Materials Database"}, "ground_state": {"method": "r²SCAN", "program": "dft", "energy_above_hull_meV_per_atom": 16, "magnetic_order": "none"}, "notes_on_the_results": {"notes": ["The free electrons' plasma energy is 3.38 eV (4.9 along a, 2.0 along b and 2.4 along c). The plasmon is given for light polarised along a, where the crystal conducts best. That polarisation's ε₁ first rises through zero at 1.58 eV, but with an ε₂ of 19 that is too damped to count as a plasmon. The lowest zero that is sharp, or has little loss, is the plasmon at 17.91 eV.", "Up to 8 eV, the mean ε₂ of the transitions between bands has a local peak of 27 at 1.5 eV. For light polarised along a, the ε₂ of the transitions between bands is already over 1 at 0.3 eV, the lowest energy that is looked at, so no onset is given. A clear window, in which it stays under 1 just above the plasmon, is looked for only where the plasmon lies under 5 eV.", "At 633 nm, by axis, ε is 3.4 + 19i along a, −0.67 + 26i along b and 2.7 + 22i along c. Depending on the polarisation, it reflects 50% along a, 58% along b and 54% along c, a contrast of 9 points by the unrounded values.", "The absorption of a small sphere of it in water has no strong, clear peak between 0.5 and 5 eV, but rises to 49 μm² per μm³ by 5 eV. The sphere's plasmon needs ε₁ near −3.5 and a small ε₂.", "From 0.84 eV to 1.58 eV, ε₁ is negative for one polarisation and positive for another, and that is the widest of several such stretches. But to count as hyperbolic it has to be larger in size than ε₂ in both, and no such range is 0.05 eV wide. Within that stretch it comes nearest at 1.12 eV, where ε is −13 + 16i along a, 17 + 22i along b and 13 + 19i along c."]}, "run_times": {"this_property": ["r²SCAN single point with independent-particle optics (9 atoms, 396 k-points, 99-point k-mesh for the optics, 151 bands, k·p interpolation between the k-points): 2.1 min on 4 vCPUs (AMD EPYC)."]}}